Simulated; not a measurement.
{"formula": "In2SbAs", "space_group": "P-4m2", "property": "optical response and colour of a metal", "method": {"name": "r²SCAN+rVV10", "program": "dft", "known_error": "In our tests on 21 metals, its reflectance near 633 nm missed the measured one by 4 percentage points in the median, but by 19 to 28 in copper, TiN and AuAl₂, and in an earlier test by 38 in VN."}, "notes": ["The spectrum is that of independent particles, without local fields or spin–orbit coupling. The free electrons' damping isn't calculated, but taken as 0.1 eV. The transitions between bands are smeared by 0.1 eV, and their lifetimes, which would smooth peaks and dips, are left out.", "A reflectance is a flat surface's at normal incidence, and the colour is that of its mirror reflection in daylight. They and ε are means over polarisations. The film is free-standing and has that mean ε, and the sunlight is AM1.5G. The sphere is far smaller than the wavelength, and a value for a range is a mean over photon energy."], "caution": "Some of these results are doubtful; see the notes after them.", "values": {"unscreened_plasma_energy_of_free_electrons_eV": null, "polarisation_of_plasmon_and_onset": "none, as they are those of the mean ε", "lowest_plasmon_eV": null, "interband_onset_eV": null, "reflectance_percent": {"450 nm": 37, "550 nm": 38, "633 nm": 40, "650 nm": 40}, "permittivity_at_633_nm": {"ε1": 13, "ε2": 11}, "interband_ε2": {"0.5 eV": 2.9, "0.75 eV": 2.9, "1 eV": 3.0, "1.25 eV": 3.4, "1.5 eV": 4.7, "2 eV": 10, "3 eV": 11, "5 eV": 9.8}, "colour_CIELAB": {"L*": 68, "a*": 1, "b*": 1, "C*": 2}, "sunlight_absorbed_by_an_opaque_piece_percent": 62, "daylight_through_a_10_nm_film_percent": 36, "width_of_hyperbolic_range_eV": 0.0, "absorption_of_a_small_sphere_in_water_um2_per_um3": {"400 to 700 nm": 8.1, "700 to 1350 nm": 1.7}, "mean_interband_ε2_from_800_to_2500_nm": 3.3}, "structure": {"cell": {"a": 4.456, "c": 6.309}, "sites": [["In", "2g", 0, 0.5, 0.2669], ["Sb", "1a", 0, 0, 0], ["As", "1c", 0.5, 0.5, 0.5]], "relaxed_in": "r²SCAN+rVV10", "starting_structure": "an ordered model of a disordered alloy, made by putting other elements into a structure from the Materials Project or the Crystallography Open Database and relaxing it with the learned potential PET-OMat"}, "ground_state": {"method": "r²SCAN+rVV10", "program": "dft", "energy_above_hull_meV_per_atom": 23, "magnetic_order": "none"}, "notes_on_the_results": {"notes": ["In this method it is a semimetal, whose few free carriers depend on how the Fermi level is smeared. Their plasma energy comes out about 0.2 eV, which is too rough to count as a value, and the plasmon gets none either.", "Up to 8 eV, the mean ε₂ of the transitions between bands has a local peak of 23 at 3.9 eV. It is already over 1 at 0.3 eV, the lowest energy that is looked at, so no onset is given.", "At 633 nm, depending on the polarisation, it reflects 38% across c and 42% along c, a contrast of 4 points.", "The absorption of a small sphere of it in water has no strong, clear peak between 0.5 and 5 eV, but rises to 55 μm² per μm³ by 5 eV. The sphere's plasmon needs ε₁ near −3.5 and a small ε₂.", "From 4.00 eV to 4.06 eV, ε₁ is negative for one polarisation and positive for another. But to count as hyperbolic it has to be larger in size than ε₂ in both, and no such range is 0.05 eV wide. Within that stretch it comes nearest at 4.02 eV, where ε is 0.76 + 19i across c and −1.6 + 26i along c.", "The remaining notes are on the crystal's structure and ground state.", "Another structure of this formula, one from Alexandria in space group I-42d, lies 13 meV per atom below the crystal.", "The ground state's bands, in r²SCAN+rVV10, touch or overlap only slightly, and that functional can close a real gap."]}, "run_times": {"this_property": ["r²SCAN+rVV10 single point with independent-particle optics (4 atoms, 490 k-points, 35 empty bands): 6.7 min on 4 vCPUs (AMD EPYC)."]}}